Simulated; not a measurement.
{"formula": "Sb2Te3", "space_group": "R-3m", "property": "the elastic constants, and the bulk, shear and Young's moduli", "method": {"name": "small strains, starting from the crystal as relaxed in PBEsol", "program": "our DFT code", "run_in": "PBEsol", "as_run": ["Our DFT code strained the relaxed crystal, in PBEsol."], "in_general": "The cell is strained slightly along each independent direction, its atoms are relaxed, and the elastic constants are read from the stresses, in the ground state's own method and magnetic order. The moduli are Hill's means for a dense polycrystal at 0 K. They say how a perfect crystal gives at first, and nothing of when it yields or breaks. Our DFT code, VASP or ABINIT gives the forces and stresses, and our own scripts fit the constants to them. Outside our DFT code they also relax the atoms, and they correct VASP's stress for its cutoff."}, "notes": ["Our DFT code strained the relaxed crystal, in PBEsol."], "caution": "Some of these results are doubtful; see the notes after them.", "structure": {"cell": {"a": 4.269, "c": 29.93}, "sites": [["Sb", "6c", 0, 0, 0.3987], ["Te", "3a", 0, 0, 0], ["Te", "6c", 0, 0, 0.211]], "relaxed_in": "PBEsol", "starting_structure": "a measured one from the Crystallography Open Database"}, "values": {"bulk_modulus_in_GPa": 37, "shear_modulus_in_GPa": 24, "Young's_modulus_in_GPa": 60}, "notes_on_the_results": {"notes": ["Elastic constants in GPa (atoms relaxed under strains of about 1%, x along a and y in the plane of a and b): C₁₁ = 80.3, C₁₂ = 19.5, C₁₃ = 25.1, C₃₃ = 45.7, C₄₄ = 32.9, C₁₄ = −16.4.", "A polycrystal, by Hill's mean: bulk modulus 37.4 GPa, shear modulus 24.5 GPa, Young's modulus 60.3 GPa, Poisson's ratio 0.23. The crystal is so anisotropic that the mean is only a rough guide, since Reuss's and Voigt's bounds put the shear modulus between 20.6 and 28.4 GPa."]}, "run_times": {"this_calculation": ["Our DFT code, PBEsol relaxation in a fixed cell for the elastic constants, 5 runs (5 atoms, 16×16×16 k-mesh): from 20 s (3 steps) to 4.2 min (4 steps) on 16 vCPUs (Intel Xeon), summing to 11 min.", "Our DFT code, PBEsol single point for the elastic constants (5 atoms, 16×16×16 k-mesh): 12 s on 16 vCPUs (Intel Xeon).", "Together these used 2.9 vCPU-hours."]}}